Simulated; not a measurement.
{"formula": "Sc3Se2", "space_group": "R-3m", "property": "band gap", "method": {"name": "HSE06, without phonons or spin–orbit coupling", "program": "dft", "known_error": "In our tests HSE06 closed several narrow gaps, of up to 0.3 eV, and an optical one of 0.75 eV. A zero can also be false where the real crystal has a lower symmetry."}, "notes": ["The calculation keeps the crystal's symmetry, so it could miss a gap that needs orbitals or charges to order, or atoms to pair."], "caution": "Some of these results are doubtful; see the notes after them.", "values": {"band_gap_eV": 0.0}, "structure": {"cell": {"a": 3.708, "c": 27.552}, "sites": [["Sc", "3a", 0, 0, 0], ["Sc", "6c", 0, 0, 0.212], ["Se", "6c", 0, 0, 0.3929]], "relaxed_in": "r²SCAN", "starting_structure": "a calculated one from the Alexandria database"}, "ground_state": {"method": "r²SCAN", "program": "dft", "energy_above_hull_meV_per_atom": 43, "band_gap_eV": 0.0, "magnetic_order": "ferromagnetic"}, "notes_on_the_results": {"notes": ["HSE06 loses the moments that r²SCAN has, so its result is for a state without any.", "The remaining notes are on the crystal's structure and ground state.", "Another structure of this formula, one from Alexandria in space group Pnma, lies 23 meV per atom below the crystal.", "DFT often gives a metal weak moments that the real one lacks, so this one's may not be real."]}, "run_times": {"this_property": ["HSE06 single point with band energies (10 atoms, 100 k-points, bands at 10 k-points, spin-polarised): 3.7 h on 16 vCPUs (AMD EPYC)."]}}